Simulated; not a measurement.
{"material": "amorphous Ta₀.₇Ga₀.₃O₂.₂ on 4H-SiC", "family": "amorphous insulators on GaN and silicon carbide", "design": {"channel": "4H-SiC", "host": "Ta", "guest": "Ga", "share": 0.3, "nitrogen": 0}, "what": "one periodic stack of amorphous Ta₀.₇Ga₀.₃O₂.₂ and 4H-SiC(0001), with two interfaces", "formula": "Ga9Ta21C120H24O78Si120", "method": "Quenched from the melt with the learned potential PET-MAD, and partly relaxed in r²SCAN with the channel's inner planes held. The barriers use this stack's line-up, HSE06 edges for the channel, and dielectric-dependent PBE0 edges for the vibrating glass. The channel is two mirrored halves, whose backs are capped with hydrogen and face each other across a gap.", "check_against_measurements": {"summary": "Barriers for holes were compared with 18 photoemission values from three groups, mostly of simple oxides on GaN. A change of insulator within one group's values was 0.63 eV off, against 1.03 eV for predicting no change, but among the metal oxides alone it was hardly better than predicting no change. Barriers for electrons failed the same check (1.6 eV off, no better than no change), and oxynitrides, the interface's own dipole and the other properties are unchecked.", "properties": {"barrier for holes": {"bar": "missed, with an error in a change of 0.63 eV, where 0.5 was allowed and predicting no change gives 1.03", "least_change_taken_as_resolved": "0.65 eV"}}, "failed": {"barrier for electrons": "an error in a change of 1.63 eV, against a bar of 0.50 and 1.60 for predicting no change"}}, "known_limit": "Against 12 measured cases on GaN and SiC, ten of this method's conduction edges were within about 0.8 eV, as often high as low. MgO's was about 3 eV too low, and that of an oxide of Al and Ti 1.5 eV too high. So a change in the barrier for electrons between insulators was no better than predicting none.", "caveats": ["By our own rule, a cell is partly crystallised if its cations' strongest Bragg peak is over half a perfect crystal's. Glassy ones have 0.15 to 0.4 of it, and some lie between.", "The hybrid's gaps of these glasses can miss those of real films by about 2 eV either way. Silica's is 9.9 eV against a measured 8.9 (Afanas'ev and Stesmans, 2000), and MgO's barriers on GaN are 2.3 eV for holes and 0.1 for electrons, against a measured 1.2 and 2.8 (Supardan and colleagues, 2019)."], "quench_ps": 13.8, "partly_crystallised": false, "strongest_bragg_peak_of_the_cations": 0.248, "barriers_ev": {"electrons": 0.506, "holes": 2.411}, "r2scan_gap_at_one_k_point_ev": 2.027, "largest_force_left_ev_angstrom": 0.177, "structure_from_learned_potential": {"lattice_angstrom": [[9.228, 5.328, 0.0], [-9.228, 5.328, 0.0], [0.0, 0.0, 45.272]], "sites_fractional": [["Si", 0.9967, 0.4995, 0.6056], ["Si", 0.1648, 0.8356, 0.6059], ["Si", 0.001, 0.005, 0.606], ["Si", 0.1659, 0.3356, 0.6042], ["Si", 0.3345, 0.6684, 0.6054], ["Si", 0.3304, 0.1697, 0.606], ["Si", 0.4967, 0.5017, 0.6062], ["Si", 0.6637, 0.8368, 0.607], ["Si", 0.498, 0.9999, 0.6055], ["Si", 0.6672, 0.3365, 0.6065], ["Si", 0.8309, 0.6654, 0.6066], ["Si", 0.835, 0.1704, 0.606], ["C", 0.1657, 0.668, 0.5925], ["C", 0.3319, 0.0024, 0.5922], ["C", 0.1658, 0.1693, 0.5907], ["C", 0.332, 0.5016, 0.5909], ["C", 0.4988, 0.8346, 0.591], ["C", 0.4997, 0.3353, 0.5925], ["C", 0.6655, 0.6692, 0.593], ["C", 0.8321, 0.0014, 0.5925], ["C", 0.6659, 0.1683, 0.5926], ["C", 0.8324, 0.5013, 0.5912], ["C", 0.9976, 0.8347, 0.5925], ["C", 0.9998, 0.3356, 0.5909], ["Si", 0.1664, 0.6668, 0.5502], ["Si", 0.333, 0.0005, 0.5502], ["Si", 0.1665, 0.1671, 0.5496], ["Si", 0.3332, 0.5003, 0.5496], ["Si", 0.4999, 0.8334, 0.5498], ["Si", 0.5, 0.3337, 0.5504], ["Si", 0.6665, 0.6672, 0.5506], ["Si", 0.8329, 0.0001, 0.5504], ["Si", 0.6666, 0.1671, 0.5504], ["Si", 0.8331, 0.5001, 0.5499], ["Si", 0.9993, 0.8334, 0.5504], ["Si", 0.9999, 0.3337, 0.5496], ["C", 0.1667, 0.5, 0.5359], ["C", 0.3333, 0.8333, 0.5359], ["C", 0.1667, 1.0, 0.5359], ["C", 0.3333, 0.3333, 0.5359], ["C", 0.5, 0.6667, 0.5359], ["C", 0.5, 0.1667, 0.5359], ["C", 0.6667, 0.5, 0.5359], ["C", 0.8333, 0.8333, 0.5359], ["C", 0.6667, 1.0, 0.5359], ["C", 0.8333, 0.3333, 0.5359], ["C", 0.0, 0.6667, 0.5359], ["C", 0.0, 0.1667, 0.5359], ["Si", 0.1667, 0.5, 0.4941], ["Si", 0.3333, 0.8333, 0.4941], ["Si", 0.1667, 1.0, 0.4941], ["Si", 0.3333, 0.3333, 0.4941], ["Si", 0.5, 0.6667, 0.4941], ["Si", 0.5, 0.1667, 0.4941], ["Si", 0.6667, 0.5, 0.4941], ["Si", 0.8333, 0.8333, 0.4941], ["Si", 0.6667, 1.0, 0.4941], ["Si", 0.8333, 0.3333, 0.4941], ["Si", 0.0, 0.6667, 0.4941], ["Si", 0.0, 0.1667, 0.4941], ["C", 0.1667, 0.6667, 0.4802], ["C", 0.3333, 0.0, 0.4802], ["C", 0.1667, 0.1667, 0.4802], ["C", 0.3333, 0.5, 0.4802], ["C", 0.5, 0.8333, 0.4802], ["C", 0.5, 0.3333, 0.4802], ["C", 0.6667, 0.6667, 0.4802], ["C", 0.8333, 0.0, 0.4802], ["C", 0.6667, 0.1667, 0.4802], ["C", 0.8333, 0.5, 0.4802], ["C", 0.0, 0.8333, 0.4802], ["C", 0.0, 0.3333, 0.4802], ["Si", 0.1667, 0.6667, 0.4385], ["Si", 0.3333, 0.0, 0.4385], ["Si", 0.1667, 0.1667, 0.4385], ["Si", 0.3333, 0.5, 0.4385], ["Si", 0.5, 0.8333, 0.4385], ["Si", 0.5, 0.3333, 0.4385], ["Si", 0.6667, 0.6667, 0.4385], ["Si", 0.8333, 0.0, 0.4385], ["Si", 0.6667, 0.1667, 0.4385], ["Si", 0.8333, 0.5, 0.4385], ["Si", 0.0, 0.8333, 0.4385], ["Si", 0.0, 0.3333, 0.4385], ["C", 1.0, 0.5, 0.4247], ["C", 0.1667, 0.8333, 0.4247], ["C", 0.0, 0.0, 0.4247], ["C", 0.1667, 0.3333, 0.4247], ["C", 0.3333, 0.6667, 0.4247], ["C", 0.3333, 0.1667, 0.4247], ["C", 0.5, 0.5, 0.4247], ["C", 0.6667, 0.8333, 0.4247], ["C", 0.5, 1.0, 0.4247], ["C", 0.6667, 0.3333, 0.4247], ["C", 0.8333, 0.6667, 0.4247], ["C", 0.8333, 0.1667, 0.4247], ["Si", 1.0, 0.5, 0.3829], ["Si", 0.1667, 0.8333, 0.3829], ["Si", 0.0, 0.0, 0.3829], ["Si", 0.1667, 0.3333, 0.3829], ["Si", 0.3333, 0.6667, 0.3829], ["Si", 0.3333, 0.1667, 0.3829], ["Si", 0.5, 0.5, 0.3829], ["Si", 0.6667, 0.8333, 0.3829], ["Si", 0.5, 1.0, 0.3829], ["Si", 0.6667, 0.3333, 0.3829], ["Si", 0.8333, 0.6667, 0.3829], ["Si", 0.8333, 0.1667, 0.3829], ["C", 0.1667, 0.6667, 0.3689], ["C", 0.3333, 0.0, 0.3689], ["C", 0.1667, 0.1667, 0.3689], ["C", 0.3333, 0.5, 0.3689], ["C", 0.5, 0.8333, 0.3689], ["C", 0.5, 0.3333, 0.3689], ["C", 0.6667, 0.6667, 0.3689], ["C", 0.8333, 0.0, 0.3689], ["C", 0.6667, 0.1667, 0.3689], ["C", 0.8333, 0.5, 0.3689], ["C", 0.0, 0.8333, 0.3689], ["C", 0.0, 0.3333, 0.3689], ["H", 0.1667, 0.6667, 0.3453], ["H", 0.3333, 0.0, 0.3453], ["H", 0.1667, 0.1667, 0.3453], ["H", 0.3333, 0.5, 0.3453], ["H", 0.5, 0.8333, 0.3453], ["H", 0.5, 0.3333, 0.3453], ["H", 0.6667, 0.6667, 0.3453], ["H", 0.8333, 0.0, 0.3453], ["H", 0.6667, 0.1667, 0.3453], ["H", 0.8333, 0.5, 0.3453], ["H", 0.0, 0.8333, 0.3453], ["H", 0.0, 0.3333, 0.3453], ["Si", 0.0055, 0.5, 0.9992], ["Si", 0.1753, 0.8369, 0.9986], ["Si", 0.0003, 0.9966, 0.0004], ["Si", 0.1669, 0.3301, 0.0032], ["Si", 0.3316, 0.6631, 0.0008], ["Si", 0.3344, 0.1712, 0.0005], ["Si", 0.5007, 0.5051, 0.0005], ["Si", 0.6661, 0.8347, 0.0006], ["Si", 0.4992, 0.003, 0.0013], ["Si", 0.6657, 0.3379, 0.9993], ["Si", 0.837, 0.6699, 0.9997], ["Si", 0.8316, 0.1659, 0.0003], ["C", 0.168, 0.6681, 0.0135], ["C", 0.3341, 0.0032, 0.0141], ["C", 0.1655, 0.1635, 0.0147], ["C", 0.3327, 0.4994, 0.0154], ["C", 0.4984, 0.8332, 0.014], ["C", 0.5009, 0.3374, 0.0141], ["C", 0.6703, 0.6702, 0.0139], ["C", 0.8337, 0.9995, 0.0139], ["C", 0.6662, 0.1703, 0.0139], ["C", 0.8365, 0.5012, 0.0123], ["C", 0.005, 0.8324, 0.0135], ["C", 0.9993, 0.3324, 0.0142], ["Si", 0.1667, 0.6671, 0.0554], ["Si", 0.3331, 0.0003, 0.0557], ["Si", 0.1663, 0.1657, 0.0561], ["Si", 0.3335, 0.5001, 0.0563], ["Si", 0.4996, 0.8331, 0.0557], ["Si", 0.5003, 0.334, 0.0556], ["Si", 0.6676, 0.6675, 0.0556], ["Si", 0.8333, 0.9997, 0.0556], ["Si", 0.6665, 0.1676, 0.0555], ["Si", 0.8339, 0.5001, 0.055], ["Si", 0.0011, 0.8329, 0.0553], ["Si", 0.9994, 0.3332, 0.0558], ["C", 0.1667, 0.5, 0.0694], ["C", 0.3333, 0.8333, 0.0694], ["C", 0.1667, 1.0, 0.0694], ["C", 0.3333, 0.3333, 0.0694], ["C", 0.5, 0.6667, 0.0694], ["C", 0.5, 0.1667, 0.0694], ["C", 0.6667, 0.5, 0.0694], ["C", 0.8333, 0.8333, 0.0694], ["C", 0.6667, 1.0, 0.0694], ["C", 0.8333, 0.3333, 0.0694], ["C", 0.0, 0.6667, 0.0694], ["C", 0.0, 0.1667, 0.0694], ["Si", 0.1667, 0.5, 0.1112], ["Si", 0.3333, 0.8333, 0.1112], ["Si", 0.1667, 1.0, 0.1112], ["Si", 0.3333, 0.3333, 0.1112], ["Si", 0.5, 0.6667, 0.1112], ["Si", 0.5, 0.1667, 0.1112], ["Si", 0.6667, 0.5, 0.1112], ["Si", 0.8333, 0.8333, 0.1112], ["Si", 0.6667, 1.0, 0.1112], ["Si", 0.8333, 0.3333, 0.1112], ["Si", 0.0, 0.6667, 0.1112], ["Si", 0.0, 0.1667, 0.1112], ["C", 0.1667, 0.6667, 0.1252], ["C", 0.3333, 0.0, 0.1252], ["C", 0.1667, 0.1667, 0.1252], ["C", 0.3333, 0.5, 0.1252], ["C", 0.5, 0.8333, 0.1252], ["C", 0.5, 0.3333, 0.1252], ["C", 0.6667, 0.6667, 0.1252], ["C", 0.8333, 0.0, 0.1252], ["C", 0.6667, 0.1667, 0.1252], ["C", 0.8333, 0.5, 0.1252], ["C", 0.0, 0.8333, 0.1252], ["C", 0.0, 0.3333, 0.1252], ["Si", 0.1667, 0.6667, 0.1669], ["Si", 0.3333, 0.0, 0.1669], ["Si", 0.1667, 0.1667, 0.1669], ["Si", 0.3333, 0.5, 0.1669], ["Si", 0.5, 0.8333, 0.1669], ["Si", 0.5, 0.3333, 0.1669], ["Si", 0.6667, 0.6667, 0.1669], ["Si", 0.8333, 0.0, 0.1669], ["Si", 0.6667, 0.1667, 0.1669], ["Si", 0.8333, 0.5, 0.1669], ["Si", 0.0, 0.8333, 0.1669], ["Si", 0.0, 0.3333, 0.1669], ["C", 1.0, 0.5, 0.1806], ["C", 0.1667, 0.8333, 0.1806], ["C", 0.0, 0.0, 0.1806], ["C", 0.1667, 0.3333, 0.1806], ["C", 0.3333, 0.6667, 0.1806], ["C", 0.3333, 0.1667, 0.1806], ["C", 0.5, 0.5, 0.1806], ["C", 0.6667, 0.8333, 0.1806], ["C", 0.5, 1.0, 0.1806], ["C", 0.6667, 0.3333, 0.1806], ["C", 0.8333, 0.6667, 0.1806], ["C", 0.8333, 0.1667, 0.1806], ["Si", 1.0, 0.5, 0.2225], ["Si", 0.1667, 0.8333, 0.2225], ["Si", 0.0, 0.0, 0.2225], ["Si", 0.1667, 0.3333, 0.2225], ["Si", 0.3333, 0.6667, 0.2225], ["Si", 0.3333, 0.1667, 0.2225], ["Si", 0.5, 0.5, 0.2225], ["Si", 0.6667, 0.8333, 0.2225], ["Si", 0.5, 1.0, 0.2225], ["Si", 0.6667, 0.3333, 0.2225], ["Si", 0.8333, 0.6667, 0.2225], ["Si", 0.8333, 0.1667, 0.2225], ["C", 0.1667, 0.6667, 0.2364], ["C", 0.3333, 0.0, 0.2364], ["C", 0.1667, 0.1667, 0.2364], ["C", 0.3333, 0.5, 0.2364], ["C", 0.5, 0.8333, 0.2364], ["C", 0.5, 0.3333, 0.2364], ["C", 0.6667, 0.6667, 0.2364], ["C", 0.8333, 0.0, 0.2364], ["C", 0.6667, 0.1667, 0.2364], ["C", 0.8333, 0.5, 0.2364], ["C", 0.0, 0.8333, 0.2364], ["C", 0.0, 0.3333, 0.2364], ["H", 0.1667, 0.6667, 0.26], ["H", 0.3333, 0.0, 0.26], ["H", 0.1667, 0.1667, 0.26], ["H", 0.3333, 0.5, 0.26], ["H", 0.5, 0.8333, 0.26], ["H", 0.5, 0.3333, 0.26], ["H", 0.6667, 0.6667, 0.26], ["H", 0.8333, 0.0, 0.26], ["H", 0.6667, 0.1667, 0.26], ["H", 0.8333, 0.5, 0.26], ["H", 0.0, 0.8333, 0.26], ["H", 0.0, 0.3333, 0.26], ["Ta", 0.8351, 0.2622, 0.8916], ["O", 0.8258, 0.6463, 0.6424], ["O", 0.4661, 0.4688, 0.7528], ["O", 0.0197, 0.0266, 0.6417], ["O", 0.47, 0.8482, 0.9225], ["Ta", 0.3483, 0.5146, 0.6708], ["O", 0.3287, 0.5138, 0.916], ["O", 0.2053, 0.8472, 0.9622], ["O", 0.3154, 0.5655, 0.8048], ["Ta", 0.804, 0.4976, 0.6709], ["O", 0.8426, 0.6758, 0.963], ["O", 0.1339, 0.3037, 0.7522], ["O", 0.4795, 0.6808, 0.6913], ["O", 0.3055, 0.8727, 0.882], ["Ta", 0.1492, 0.6662, 0.7492], ["O", 0.9698, 0.3211, 0.8592], ["O", 0.4345, 0.1559, 0.8317], ["O", 0.5663, 0.4381, 0.9163], ["O", 0.6721, 0.2301, 0.867], ["O", 0.4274, 0.8809, 0.8232], ["O", 0.7356, 0.0681, 0.9075], ["O", 0.1637, 0.0077, 0.6923], ["O", 0.6787, 0.3523, 0.6425], ["Ta", 0.5145, 0.8626, 0.6701], ["O", 0.8775, 0.6726, 0.9104], ["O", 0.817, 0.1543, 0.9649], ["O", 0.771, 0.6995, 0.7471], ["O", 0.6218, 0.0042, 0.6979], ["Ta", 0.7866, 0.8402, 0.773], ["Ga", 0.7566, 0.5119, 0.9318], ["Ta", 0.3067, 0.2253, 0.8412], ["Ta", 0.3428, 0.9248, 0.9277], ["O", 0.5002, 0.0066, 0.9649], ["Ta", 0.1326, 0.4421, 0.8344], ["O", 0.8595, 0.9225, 0.9101], ["Ta", 0.3014, 0.4322, 0.7719], ["O", 0.5009, 0.5224, 0.9653], ["O", 0.819, 0.4863, 0.8183], ["Ga", 0.9517, 0.1553, 0.7602], ["O", 0.8136, 0.2175, 0.7551], ["Ga", 0.4794, 0.2758, 0.9391], ["O", 0.4935, 0.9852, 0.6414], ["Ga", 0.6693, 0.0448, 0.736], ["O", 0.8176, 0.3913, 0.9145], ["O", 0.1663, 0.4884, 0.6867], ["Ga", 0.6467, 0.5084, 0.7384], ["O", 0.9838, 0.4859, 0.6418], ["Ga", 0.6617, 0.0062, 0.9452], ["O", 0.1602, 0.817, 0.7293], ["Ta", 0.8207, 0.3748, 0.783], ["Ta", 0.8162, 0.6447, 0.8377], ["O", 0.7834, 0.8094, 0.857], ["O", 0.9845, 0.655, 0.6886], ["O", 0.607, 0.6861, 0.9094], ["O", 0.2768, 0.4036, 0.854], ["Ga", 0.3582, 0.7637, 0.8575], ["Ta", 0.1668, 0.1575, 0.6698], ["O", 0.6563, 0.3544, 0.9629], ["Ta", 0.4712, 0.5029, 0.8832], ["O", 0.3103, 0.6255, 0.7519], ["O", 0.9456, 0.0234, 0.7872], ["Ga", 0.4903, 0.6663, 0.9422], ["Ta", 0.9539, 0.8478, 0.9307], ["O", 0.1608, 0.8368, 0.642], ["O", 0.313, 0.1723, 0.6417], ["O", 0.0322, 0.497, 0.9632], ["O", 0.0148, 0.3863, 0.8006], ["O", 0.3335, 0.1787, 0.9649], ["O", 0.1426, 0.9241, 0.9126], ["O", 0.8548, 0.1898, 0.6416], ["O", 0.9608, 0.527, 0.7572], ["O", 0.3881, 0.2921, 0.8792], ["O", 0.1745, 0.6139, 0.8512], ["O", 0.3287, 0.8248, 0.6875], ["O", 0.1664, 0.34, 0.6412], ["O", 0.9968, 0.9748, 0.9649], ["O", 0.4515, 0.1141, 0.9184], ["O", 0.2162, 0.7557, 0.7849], ["O", 0.9953, 0.7317, 0.8555], ["O", 0.4778, 0.5027, 0.6418], ["O", 0.7961, 0.9758, 0.742], ["Ta", 0.154, 0.4453, 0.9395], ["O", 0.0213, 0.317, 0.9142], ["O", 0.1678, 0.3257, 0.9667], ["Ta", 0.1576, 0.8287, 0.6836], ["O", 0.0191, 0.1898, 0.689], ["O", 0.3127, 0.3378, 0.6887], ["O", 0.1535, 0.049, 0.8519], ["O", 0.6498, 0.8366, 0.9637], ["Ga", 0.1434, 0.8921, 0.8712], ["Ta", 0.5797, 0.0977, 0.8364], ["O", 0.6497, 0.8476, 0.6429], ["O", 0.854, 0.3613, 0.6914], ["O", 0.6201, 0.5348, 0.8565], ["Ta", 0.9862, 0.3312, 0.6703], ["O", 0.6758, 0.4851, 0.6999], ["O", 0.5997, 0.7815, 0.7886], ["O", 0.2853, 0.2987, 0.8029], ["O", 0.4807, 0.6967, 0.8671], ["O", 0.7037, 0.1905, 0.8068], ["O", 0.6761, 0.3875, 0.7639], ["Ta", 0.419, 0.7825, 0.7854], ["O", 0.3236, 0.643, 0.9644], ["Ta", 0.6867, 0.8591, 0.8819], ["O", 0.508, 0.941, 0.7607], ["O", 0.3478, 0.6686, 0.6416], ["O", 0.8388, 0.7478, 0.8043], ["O", 0.6454, 0.9775, 0.8559]]}, "structure_after_r2scan": {"lattice_angstrom": [[9.228, 5.328, 0.0], [-9.228, 5.328, 0.0], [0.0, 0.0, 45.272]], "sites_fractional": [["Si", 0.997, 0.4994, 0.6051], ["Si", 0.1642, 0.8342, 0.6059], ["Si", 0.0005, 0.0046, 0.6058], ["Si", 0.1652, 0.337, 0.6043], ["Si", 0.333, 0.6674, 0.6049], ["Si", 0.3299, 0.1694, 0.6058], ["Si", 0.4965, 0.5016, 0.6055], ["Si", 0.6631, 0.8354, 0.606], ["Si", 0.4992, 0.0003, 0.6048], ["Si", 0.6668, 0.335, 0.6054], ["Si", 0.8281, 0.6636, 0.6056], ["Si", 0.834, 0.1697, 0.6052], ["C", 0.1652, 0.6676, 0.5924], ["C", 0.3316, 0.0021, 0.5924], ["C", 0.1654, 0.17, 0.5911], ["C", 0.3314, 0.5012, 0.5908], ["C", 0.4978, 0.8337, 0.5908], ["C", 0.4989, 0.3348, 0.5924], ["C", 0.664, 0.6684, 0.5922], ["C", 0.832, 0.0011, 0.5924], ["C", 0.6661, 0.1679, 0.5918], ["C", 0.8325, 0.5007, 0.5909], ["C", 0.9969, 0.8341, 0.5927], ["C", 0.9993, 0.3352, 0.5908], ["Si", 0.1663, 0.6668, 0.5501], ["Si", 0.3329, 0.0004, 0.5502], ["Si", 0.1664, 0.1674, 0.5497], ["Si", 0.333, 0.5001, 0.5495], ["Si", 0.4996, 0.8331, 0.5496], ["Si", 0.4997, 0.3335, 0.5502], ["Si", 0.6661, 0.667, 0.5502], ["Si", 0.833, 1.0, 0.5502], ["Si", 0.6667, 0.1669, 0.55], ["Si", 0.8333, 0.5, 0.5497], ["Si", 0.9992, 0.8334, 0.5503], ["Si", 0.9999, 0.3335, 0.5495], ["C", 0.1667, 0.5, 0.5359], ["C", 0.3333, 0.8333, 0.5359], ["C", 0.1667, 1.0, 0.5359], ["C", 0.3333, 0.3333, 0.5359], ["C", 0.5, 0.6667, 0.5359], ["C", 0.5, 0.1667, 0.5359], ["C", 0.6667, 0.5, 0.5359], ["C", 0.8333, 0.8333, 0.5359], ["C", 0.6667, 1.0, 0.5359], ["C", 0.8333, 0.3333, 0.5359], ["C", 0.0, 0.6667, 0.5359], ["C", 0.0, 0.1667, 0.5359], ["Si", 0.1667, 0.5, 0.4941], ["Si", 0.3333, 0.8333, 0.4941], ["Si", 0.1667, 1.0, 0.4941], ["Si", 0.3333, 0.3333, 0.4941], ["Si", 0.5, 0.6667, 0.4941], ["Si", 0.5, 0.1667, 0.4941], ["Si", 0.6667, 0.5, 0.4941], ["Si", 0.8333, 0.8333, 0.4941], ["Si", 0.6667, 1.0, 0.4941], ["Si", 0.8333, 0.3333, 0.4941], ["Si", 0.0, 0.6667, 0.4941], ["Si", 0.0, 0.1667, 0.4941], ["C", 0.1667, 0.6667, 0.4802], ["C", 0.3333, 0.0, 0.4802], ["C", 0.1667, 0.1667, 0.4802], ["C", 0.3333, 0.5, 0.4802], ["C", 0.5, 0.8333, 0.4802], ["C", 0.5, 0.3333, 0.4802], ["C", 0.6667, 0.6667, 0.4802], ["C", 0.8333, 0.0, 0.4802], ["C", 0.6667, 0.1667, 0.4802], ["C", 0.8333, 0.5, 0.4802], ["C", 0.0, 0.8333, 0.4802], ["C", 0.0, 0.3333, 0.4802], ["Si", 0.1667, 0.6667, 0.4385], ["Si", 0.3333, 0.0, 0.4385], ["Si", 0.1667, 0.1667, 0.4385], ["Si", 0.3333, 0.5, 0.4385], ["Si", 0.5, 0.8333, 0.4385], ["Si", 0.5, 0.3333, 0.4385], ["Si", 0.6667, 0.6667, 0.4385], ["Si", 0.8333, 0.0, 0.4385], ["Si", 0.6667, 0.1667, 0.4385], ["Si", 0.8333, 0.5, 0.4385], ["Si", 0.0, 0.8333, 0.4385], ["Si", 0.0, 0.3333, 0.4385], ["C", 1.0, 0.5, 0.4247], ["C", 0.1667, 0.8333, 0.4247], ["C", 0.0, 0.0, 0.4247], ["C", 0.1667, 0.3333, 0.4247], ["C", 0.3333, 0.6667, 0.4247], ["C", 0.3333, 0.1667, 0.4247], ["C", 0.5, 0.5, 0.4247], ["C", 0.6667, 0.8333, 0.4247], ["C", 0.5, 1.0, 0.4247], ["C", 0.6667, 0.3333, 0.4247], ["C", 0.8333, 0.6667, 0.4247], ["C", 0.8333, 0.1667, 0.4247], ["Si", 1.0, 0.5, 0.3829], ["Si", 0.1667, 0.8333, 0.3829], ["Si", 0.0, 0.0, 0.3829], ["Si", 0.1667, 0.3333, 0.3829], ["Si", 0.3333, 0.6667, 0.3829], ["Si", 0.3333, 0.1667, 0.3829], ["Si", 0.5, 0.5, 0.3829], ["Si", 0.6667, 0.8333, 0.3829], ["Si", 0.5, 1.0, 0.3829], ["Si", 0.6667, 0.3333, 0.3829], ["Si", 0.8333, 0.6667, 0.3829], ["Si", 0.8333, 0.1667, 0.3829], ["C", 0.1667, 0.6667, 0.3689], ["C", 0.3333, 0.0, 0.3689], ["C", 0.1667, 0.1667, 0.3689], ["C", 0.3333, 0.5, 0.3689], ["C", 0.5, 0.8333, 0.3689], ["C", 0.5, 0.3333, 0.3689], ["C", 0.6667, 0.6667, 0.3689], ["C", 0.8333, 0.0, 0.3689], ["C", 0.6667, 0.1667, 0.3689], ["C", 0.8333, 0.5, 0.3689], ["C", 0.0, 0.8333, 0.3689], ["C", 0.0, 0.3333, 0.3689], ["H", 0.1667, 0.6667, 0.3453], ["H", 0.3333, 0.0, 0.3453], ["H", 0.1667, 0.1667, 0.3453], ["H", 0.3333, 0.5, 0.3453], ["H", 0.5, 0.8333, 0.3453], ["H", 0.5, 0.3333, 0.3453], ["H", 0.6667, 0.6667, 0.3453], ["H", 0.8333, 0.0, 0.3453], ["H", 0.6667, 0.1667, 0.3453], ["H", 0.8333, 0.5, 0.3453], ["H", 0.0, 0.8333, 0.3453], ["H", 0.0, 0.3333, 0.3453], ["Si", 0.006, 0.498, 0.999], ["Si", 0.175, 0.834, 0.9985], ["Si", 0.0007, 0.9939, 0.9998], ["Si", 0.1673, 0.3276, 0.0028], ["Si", 0.3323, 0.6612, 0.0006], ["Si", 0.3354, 0.1681, 0.9997], ["Si", 0.5013, 0.5021, 0.0001], ["Si", 0.667, 0.8318, 0.0004], ["Si", 0.4995, 0.9993, 0.0008], ["Si", 0.6666, 0.3344, 0.9993], ["Si", 0.8369, 0.6669, 0.9996], ["Si", 0.8314, 0.163, 0.9995], ["C", 0.1685, 0.6659, 0.0134], ["C", 0.3348, 0.0007, 0.0137], ["C", 0.1664, 0.1613, 0.0141], ["C", 0.3332, 0.4972, 0.015], ["C", 0.4993, 0.8308, 0.0137], ["C", 0.5015, 0.3347, 0.0137], ["C", 0.6703, 0.6675, 0.0138], ["C", 0.8346, 0.9977, 0.0134], ["C", 0.6664, 0.1671, 0.0135], ["C", 0.8369, 0.4987, 0.0122], ["C", 0.005, 0.8303, 0.0133], ["C", 0.9993, 0.3299, 0.0137], ["Si", 0.1667, 0.6667, 0.0554], ["Si", 0.3333, 0.0, 0.0555], ["Si", 0.1665, 0.1652, 0.0558], ["Si", 0.3335, 0.4997, 0.0561], ["Si", 0.4996, 0.8326, 0.0556], ["Si", 0.5001, 0.3335, 0.0554], ["Si", 0.6676, 0.6671, 0.0555], ["Si", 0.8336, 0.9994, 0.0553], ["Si", 0.6664, 0.167, 0.0554], ["Si", 0.8341, 0.4996, 0.055], ["Si", 0.0012, 0.8326, 0.0552], ["Si", 0.9992, 0.3326, 0.0556], ["C", 0.1667, 0.5, 0.0694], ["C", 0.3333, 0.8333, 0.0694], ["C", 0.1667, 1.0, 0.0694], ["C", 0.3333, 0.3333, 0.0694], ["C", 0.5, 0.6667, 0.0694], ["C", 0.5, 0.1667, 0.0694], ["C", 0.6667, 0.5, 0.0694], ["C", 0.8333, 0.8333, 0.0694], ["C", 0.6667, 1.0, 0.0694], ["C", 0.8333, 0.3333, 0.0694], ["C", 0.0, 0.6667, 0.0694], ["C", 0.0, 0.1667, 0.0694], ["Si", 0.1667, 0.5, 0.1112], ["Si", 0.3333, 0.8333, 0.1112], ["Si", 0.1667, 1.0, 0.1112], ["Si", 0.3333, 0.3333, 0.1112], ["Si", 0.5, 0.6667, 0.1112], ["Si", 0.5, 0.1667, 0.1112], ["Si", 0.6667, 0.5, 0.1112], ["Si", 0.8333, 0.8333, 0.1112], ["Si", 0.6667, 1.0, 0.1112], ["Si", 0.8333, 0.3333, 0.1112], ["Si", 0.0, 0.6667, 0.1112], ["Si", 0.0, 0.1667, 0.1112], ["C", 0.1667, 0.6667, 0.1252], ["C", 0.3333, 0.0, 0.1252], ["C", 0.1667, 0.1667, 0.1252], ["C", 0.3333, 0.5, 0.1252], ["C", 0.5, 0.8333, 0.1252], ["C", 0.5, 0.3333, 0.1252], ["C", 0.6667, 0.6667, 0.1252], ["C", 0.8333, 0.0, 0.1252], ["C", 0.6667, 0.1667, 0.1252], ["C", 0.8333, 0.5, 0.1252], ["C", 0.0, 0.8333, 0.1252], ["C", 0.0, 0.3333, 0.1252], ["Si", 0.1667, 0.6667, 0.1669], ["Si", 0.3333, 0.0, 0.1669], ["Si", 0.1667, 0.1667, 0.1669], ["Si", 0.3333, 0.5, 0.1669], ["Si", 0.5, 0.8333, 0.1669], ["Si", 0.5, 0.3333, 0.1669], ["Si", 0.6667, 0.6667, 0.1669], ["Si", 0.8333, 0.0, 0.1669], ["Si", 0.6667, 0.1667, 0.1669], ["Si", 0.8333, 0.5, 0.1669], ["Si", 0.0, 0.8333, 0.1669], ["Si", 0.0, 0.3333, 0.1669], ["C", 1.0, 0.5, 0.1806], ["C", 0.1667, 0.8333, 0.1806], ["C", 0.0, 0.0, 0.1806], ["C", 0.1667, 0.3333, 0.1806], ["C", 0.3333, 0.6667, 0.1806], ["C", 0.3333, 0.1667, 0.1806], ["C", 0.5, 0.5, 0.1806], ["C", 0.6667, 0.8333, 0.1806], ["C", 0.5, 1.0, 0.1806], ["C", 0.6667, 0.3333, 0.1806], ["C", 0.8333, 0.6667, 0.1806], ["C", 0.8333, 0.1667, 0.1806], ["Si", 1.0, 0.5, 0.2225], ["Si", 0.1667, 0.8333, 0.2225], ["Si", 0.0, 0.0, 0.2225], ["Si", 0.1667, 0.3333, 0.2225], ["Si", 0.3333, 0.6667, 0.2225], ["Si", 0.3333, 0.1667, 0.2225], ["Si", 0.5, 0.5, 0.2225], ["Si", 0.6667, 0.8333, 0.2225], ["Si", 0.5, 1.0, 0.2225], ["Si", 0.6667, 0.3333, 0.2225], ["Si", 0.8333, 0.6667, 0.2225], ["Si", 0.8333, 0.1667, 0.2225], ["C", 0.1667, 0.6667, 0.2364], ["C", 0.3333, 0.0, 0.2364], ["C", 0.1667, 0.1667, 0.2364], ["C", 0.3333, 0.5, 0.2364], ["C", 0.5, 0.8333, 0.2364], ["C", 0.5, 0.3333, 0.2364], ["C", 0.6667, 0.6667, 0.2364], ["C", 0.8333, 0.0, 0.2364], ["C", 0.6667, 0.1667, 0.2364], ["C", 0.8333, 0.5, 0.2364], ["C", 0.0, 0.8333, 0.2364], ["C", 0.0, 0.3333, 0.2364], ["H", 0.1667, 0.6667, 0.26], ["H", 0.3333, 0.0, 0.26], ["H", 0.1667, 0.1667, 0.26], ["H", 0.3333, 0.5, 0.26], ["H", 0.5, 0.8333, 0.26], ["H", 0.5, 0.3333, 0.26], ["H", 0.6667, 0.6667, 0.26], ["H", 0.8333, 0.0, 0.26], ["H", 0.6667, 0.1667, 0.26], ["H", 0.8333, 0.5, 0.26], ["H", 0.0, 0.8333, 0.26], ["H", 0.0, 0.3333, 0.26], ["Ta", 0.8462, 0.2506, 0.8914], ["O", 0.8098, 0.6373, 0.6411], ["O", 0.4717, 0.4111, 0.7553], ["O", 0.0202, 0.0288, 0.6417], ["O", 0.4776, 0.8385, 0.9217], ["Ta", 0.3512, 0.516, 0.6701], ["O", 0.3356, 0.5079, 0.9161], ["O", 0.2012, 0.8397, 0.9617], ["O", 0.3195, 0.5323, 0.8033], ["Ta", 0.7949, 0.4938, 0.6697], ["O", 0.8437, 0.6697, 0.9629], ["O", 0.1415, 0.2576, 0.7521], ["O", 0.4808, 0.6807, 0.6903], ["O", 0.3061, 0.8465, 0.8818], ["Ta", 0.1598, 0.5867, 0.7348], ["O", 0.982, 0.3037, 0.859], ["O", 0.4388, 0.1334, 0.8328], ["O", 0.5727, 0.4262, 0.9162], ["O", 0.6901, 0.2125, 0.8637], ["O", 0.4249, 0.8524, 0.8203], ["O", 0.7481, 0.0564, 0.9066], ["O", 0.1619, 0.0021, 0.6932], ["O", 0.6774, 0.3454, 0.6414], ["Ta", 0.5216, 0.8677, 0.6694], ["O", 0.8923, 0.6609, 0.9113], ["O", 0.8155, 0.1503, 0.964], ["O", 0.7786, 0.664, 0.7448], ["O", 0.6369, 0.0015, 0.6974], ["Ta", 0.7806, 0.7973, 0.771], ["Ga", 0.7642, 0.5011, 0.9322], ["Ta", 0.309, 0.1989, 0.8436], ["Ta", 0.3463, 0.9122, 0.9277], ["O", 0.4999, 0.9971, 0.9641], ["Ta", 0.1468, 0.4223, 0.834], ["O", 0.8725, 0.9063, 0.9082], ["Ta", 0.3079, 0.3941, 0.7716], ["O", 0.503, 0.518, 0.9648], ["O", 0.8275, 0.4564, 0.8162], ["Ga", 0.9572, 0.1113, 0.7593], ["O", 0.8227, 0.1768, 0.7555], ["Ga", 0.4851, 0.2615, 0.9385], ["O", 0.5048, 0.9911, 0.6406], ["Ga", 0.6733, 0.0085, 0.7364], ["O", 0.8121, 0.3751, 0.9122], ["O", 0.163, 0.4982, 0.6937], ["Ga", 0.6511, 0.4726, 0.7381], ["O", 0.987, 0.4842, 0.6415], ["Ga", 0.6647, 0.9985, 0.9444], ["O", 0.157, 0.7509, 0.7243], ["Ta", 0.8403, 0.3422, 0.7816], ["Ta", 0.8127, 0.6051, 0.837], ["O", 0.7836, 0.7835, 0.8557], ["O", 0.9707, 0.658, 0.6848], ["O", 0.6151, 0.6733, 0.9093], ["O", 0.289, 0.3875, 0.855], ["Ga", 0.3719, 0.749, 0.8569], ["Ta", 0.1655, 0.1527, 0.6703], ["O", 0.6606, 0.3459, 0.9624], ["Ta", 0.4736, 0.4832, 0.8841], ["O", 0.3282, 0.5678, 0.7481], ["O", 0.942, 0.9767, 0.7859], ["Ga", 0.4957, 0.6612, 0.9418], ["Ta", 0.9657, 0.8385, 0.9313], ["O", 0.1599, 0.8342, 0.642], ["O", 0.3103, 0.173, 0.6418], ["O", 0.0328, 0.4954, 0.9627], ["O", 0.0223, 0.3557, 0.8006], ["O", 0.3366, 0.1719, 0.9638], ["O", 0.1516, 0.9102, 0.9115], ["O", 0.8542, 0.1893, 0.6413], ["O", 0.9834, 0.4628, 0.7509], ["O", 0.3838, 0.2688, 0.882], ["O", 0.1884, 0.5979, 0.8482], ["O", 0.3387, 0.8372, 0.6842], ["O", 0.165, 0.3482, 0.6419], ["O", 0.9995, 0.9712, 0.964], ["O", 0.4565, 0.0996, 0.9171], ["O", 0.2194, 0.694, 0.7736], ["O", 0.9954, 0.7041, 0.8537], ["O", 0.4754, 0.5017, 0.6415], ["O", 0.7999, 0.9372, 0.7392], ["Ta", 0.1617, 0.4482, 0.9403], ["O", 0.0316, 0.3225, 0.9142], ["O", 0.1684, 0.321, 0.9662], ["Ta", 0.1558, 0.8234, 0.6839], ["O", 0.0189, 0.1909, 0.6884], ["O", 0.3093, 0.3383, 0.6882], ["O", 0.1549, 0.0218, 0.8525], ["O", 0.6534, 0.8314, 0.9633], ["Ga", 0.1405, 0.8607, 0.8711], ["Ta", 0.583, 0.0747, 0.8354], ["O", 0.6491, 0.8423, 0.642], ["O", 0.8494, 0.3585, 0.6903], ["O", 0.6187, 0.505, 0.8564], ["Ta", 0.9797, 0.3274, 0.6697], ["O", 0.6596, 0.467, 0.698], ["O", 0.5926, 0.7381, 0.7832], ["O", 0.2772, 0.2654, 0.8059], ["O", 0.4871, 0.6724, 0.8665], ["O", 0.7015, 0.1595, 0.8044], ["O", 0.7056, 0.3632, 0.7603], ["Ta", 0.4079, 0.7467, 0.7831], ["O", 0.3254, 0.6414, 0.9638], ["Ta", 0.6951, 0.8382, 0.8812], ["O", 0.5054, 0.9047, 0.7578], ["O", 0.3417, 0.662, 0.6414], ["O", 0.8191, 0.6991, 0.8035], ["O", 0.6317, 0.9454, 0.8563]]}, "definitions": "The barrier for holes is the channel's valence edge less the insulator's, and that for electrons is the insulator's conduction edge less the channel's. By our own rule, the glass's valence edge passes over one filled level for every 20 anions, which in oxides usually puts it 0.2 to 0.7 eV under the highest, and with nitrogen can put it further. Its conduction edge passes over up to as many empty levels that are spread over fewer than ten atoms.", "run_times": ["r²SCAN and HSE06 on the channel's crystal (8 atoms): 8 s on 16 vCPUs (Intel Xeon).", "melt, quench and vibrations of the glass with PET-MAD, 6 runs (96 atoms): 1,334 to 1,470 s each on 4 vCPUs (AMD EPYC).", "r²SCAN relaxation of the glass in the DFT code, 6 runs (96 atoms): 262 to 1,346 s each on 16 vCPUs (Intel Xeon).", "levels of the glass in the DFT code, once with HSE06 and twice with dielectric-dependent PBE0, 6 runs (96 atoms): 199 to 404 s each on 16 vCPUs (AMD EPYC).", "melt and quench of the insulator on the channel with PET-MAD, 10 runs (276 atoms): 1,074 to 2,753 s each on 16 vCPUs (AMD EPYC).", "r²SCAN relaxation of the stack in the DFT code, 10 runs (372 atoms): 170 to 690 s each on 16 vCPUs (AMD EPYC, Intel Xeon)."]}